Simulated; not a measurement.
{"property": "core-level binding energies and their shifts (XPS)", "surface": "amorphous SiO₂ with 4.1 OH per nm²", "species": "SiF2 (silicon difluoride), adsorbed whole. Its Si is bonded to 1 O of the surface. It accepts 1 hydrogen bond.", "structure_from": "r²SCAN+rVV10 in our DFT code relaxed it, after a search with a learned potential. It's the lowest structure found in which the adsorbate stays whole, but the search also met a lower product of a reaction. In that functional it lies at -0.87 eV from the clean slab and the free adsorbate.", "series": ["Core levels after adsorption of SiF2 on hydroxylated amorphous oxides, changing the oxide", "Core levels after adsorption of SiF2 on hydroxylated SiO₂, changing its form and face", "Core levels after adsorption of SiF2 on the metals, nitrides and oxides that meet in selective deposition, changing the surface"], "slab": "The slab was cut from a glass that the learned potential PET-MAD-S 1.6 quenched from the melt, and that r²SCAN+rVV10 relaxed to zero stress. Its lower part is held, and the cut bonds there are capped with H or OH. That potential chose which silanols to condense, and annealed the top, and r²SCAN+rVV10 then chose among several forms. Here its cell has 60 O, 30 Si, 12 H and 2 F in all, on 1.45 nm², which makes 0.69 of the added species per nm². This is one patch of 1.5 nm² of one glass, whose sites differ from each other and from other patches'. It has strained small rings, and hollows about 5 Å deep. The clean face is metastable, as a rearranged form of a slab of 101 atoms lies about 1.6 eV lower in r²SCAN+rVV10.", "definition": "A binding energy is the energy that takes one electron out of that atom's core shell, with the other electrons relaxed and the nuclei held, as in the main line of an X-ray photoelectron spectrum (XPS). It counts from the clean face's vacuum level, with the substrate's own lines held where they are on the clean face, as spectra are aligned in practice. A measured spectrum counts from the sample's Fermi level, and so lies several eV lower, so it's the distances between the lines here, the substrate's included, that compare with one. A shift is this line less the other, so that a positive one is a higher binding energy. Its initial-state part is the change in the depth of the shell's Kohn–Sham level without a hole, and its final-state part is the rest, which is negative where the hole is better screened. Satellites, multiplets and vibrations are left out.", "method": "Plane-wave PAW DFT in VASP 6.6.1, in r²SCAN, HSE06 and PBEsol, all on that one structure, with a cutoff of 450 eV, real-space projectors, Gaussian smearing of 0.05 eV, the Γ point, and the Coulomb kernel cut off across the vacuum. The PAW files are O, Si_GW, H and F. Each energy is the difference of two self-consistent total energies, with and without the hole (ΔSCF). The hole is spherical and has no spin, and the rest of the core is frozen. The runs have no spin. The electron leaves the slab. Our own classical correction turns the thin slab, with a hole in every cell, into a thick solid with one hole. It treats the hole as a charge in a layered dielectric (after Komsa and Pasquarello, Phys. Rev. Lett. 110, 095505, 2013), whose permittivity is the slab's own answer to a field in r²SCAN. With a hole the bands' fillings are held, with few or no empty bands, so VASP's warnings of too few bands and of their order are expected. The energy is minimised until a step gains under 3 meV, or for at most 16 steps (twice, if those still gain over 30), in PBEsol from the ground state's orbitals, and then in each other functional from the last one's. That aims at the state which grows out of the ground state, though where the hole pulls an empty level down, electrons can drift into it. Charges are Bader's, from critic2, and count the hole's own. They're only a rough guide to a shift, since a hole makes its atom's basin swell, and the border between two atoms of one element moves easily. So a species' gain of Bader electrons overstates what the hole draws from the slab, most of all where its atom is bonded to the surface. A bond here is a distance within about 0.4 Å of the sum of two covalent radii.", "scale": "The calculation gives only differences, so each functional is made to match one measured line of each element, which no shift depends on: Si 2p3/2 at 107.1 eV in SiH4 gas (our estimate from the 107.3 eV that Ozaki et al., 2016 give for Si 2p, which we take for the doublet's centre); F 1s at 694.31 eV in HF gas (as given by Beach, 1985); O 1s at 539.9 eV in H2O gas (as given by Ozaki et al., 2016).", "known_errors": "Our lab check was on OH, water and small molecules on oxides, half of them on TiO₂. r²SCAN missed 14 measured shifts between two lines of one element in one sample by 0.30 eV on average, or 11% of their mean size (HSE06 by 0.31 eV and PBEsol by 0.29 eV), and by 1.1 at most, and had the right sign in 14 of the 14 of 0.2 eV or more. It missed 4 distances between lines of unlike elements by 0.34 eV on average, or 0.16% (HSE06 by 0.26 eV and PBEsol by 0.53 eV), and by 0.5 at most. That met our own marks. It had no case like this one, with such a species on this sort of substrate, so these values' errors may be larger. On the molecules by which we chose the PAW files, r²SCAN's shifts differed on average from those of all-electron PySCF, whose whole core relaxes, by 0.18 eV for Si (7%; 6 molecules; 0.11 eV in the final-state part alone), 0.03 eV for F (3%; 8 molecules; 0.01 eV in the final-state part alone) and 0.03 eV for O (2%; 8 molecules; 0.05 eV in the final-state part alone). In tests on a few insulators and semiconductors, a line moved by 0.03 eV on average and 0.16 at most with the holes twice as far apart, at the same coverage (21 holes, in PBEsol); by 0.03 eV on average and 0.10 at most with a thicker slab (9 holes, in PBEsol); by 0.01 eV on average and 0.08 at most with a finer k-mesh (15 holes, in PBEsol); by 0.03 eV on average and 0.13 at most with a cutoff of 600 eV and exact projectors (9 holes, in r²SCAN). Between our thin slabs of one compound, the distance of the substrate's own lines from each other varies by up to about 0.4 eV (0.7 in SrTiO₃). No shift of a surface species from a free molecule was checked against measurements, and such a one also has the error of the face's vacuum level. The lines are for this coverage, and include the field of the species in the other cells. In three PBEsol tests outside metals, a quarter of the coverage moved a line by 0.14 to 0.37 eV, or 14 to 27% of the species' change to the vacuum level. A line also depends on its structure: bonds 0.02 Å shorter moved one molecule's Hf 4f by 0.22 eV.", "substrate": {"about": "Its own lines are of a hole on one atom near the clean slab's middle, which is only 5 Å under its outermost atoms, moved by their initial-state shifts to the mean of that element's atoms there.", "binding_energy_eV": {"Si 2p3/2": {"r²SCAN": 108.86, "HSE06": 108.91, "PBEsol": 108.59}, "O 1s": {"r²SCAN": 538.2, "HSE06": 538.17, "PBEsol": 538.16}}, "standard_deviation_of_those_atoms'_levels_in_r²SCAN_eV": {"Si": 0.18, "O": 0.16}, "electronic_permittivity_in_the_slab's_middle_in_r²SCAN": 2.3, "change_of_the_vacuum_level_from_the_clean_face's_in_r²SCAN_eV": 0.46}, "lines": [{"line": "Si 2p3/2", "atom": "Si1", "which_is": "Si in SiF2, bonded to 2 F, and to O of the surface", "atoms_like_it_with_itself": 1, "bond_lengths_ang": {"F": [1.63, 1.68], "surface O": [2.02]}, "height_over_the_clean_face's_outermost_heavy_atom_ang": 1.7, "binding_energy_eV": {"r²SCAN": 107.96, "HSE06": 108.12, "PBEsol": 107.91}, "shifts": [{"from": "the substrate's own line", "eV": {"r²SCAN": -0.9, "HSE06": -0.79, "PBEsol": -0.68}, "initial-state_part_in_r²SCAN_eV": -1.48, "final-state_part_in_r²SCAN_eV": 0.58}, {"from": "free SiF2's Si bonded to 2 F", "eV": {"r²SCAN": -2.24, "HSE06": -2.23, "PBEsol": -2.28}, "initial-state_part_in_r²SCAN_eV": -0.95, "final-state_part_in_r²SCAN_eV": -1.29}], "in_r²SCAN": {"bader_charge_without_and_with_the_hole_e": [1.73, 2.17], "species'_gain_of_bader_electrons_with_the_hole": 0.24, "correction_for_the_hole's_images_already_included_eV": 2.52}}, {"line": "F 1s", "atom": "F2", "which_is": "F in SiF2, bonded to Si", "atoms_like_it_with_itself": 1, "bond_lengths_ang": {"Si": [1.63]}, "height_over_the_clean_face's_outermost_heavy_atom_ang": 1.4, "binding_energy_eV": {"r²SCAN": 691.24, "HSE06": 691.16, "PBEsol": 691.19}, "shifts": [{"from": "free SiF2's F bonded to Si", "eV": {"r²SCAN": -1.97, "HSE06": -1.95, "PBEsol": -2.02}, "initial-state_part_in_r²SCAN_eV": -1.05, "final-state_part_in_r²SCAN_eV": -0.92}], "in_r²SCAN": {"bader_charge_without_and_with_the_hole_e": [-0.87, -0.04], "species'_gain_of_bader_electrons_with_the_hole": 0.09, "correction_for_the_hole's_images_already_included_eV": 2.51}}, {"line": "F 1s", "atom": "F3", "which_is": "F in SiF2, bonded to Si", "atoms_like_it_with_itself": 1, "bond_lengths_ang": {"Si": [1.68]}, "hydrogen_bonds": ["accepted from O, 1.87 Å from the H"], "height_over_the_clean_face's_outermost_heavy_atom_ang": 1.1, "binding_energy_eV": {"r²SCAN": 691.42, "HSE06": 691.32, "PBEsol": 691.38}, "shifts": [{"from": "free SiF2's F bonded to Si", "eV": {"r²SCAN": -1.8, "HSE06": -1.79, "PBEsol": -1.84}, "initial-state_part_in_r²SCAN_eV": -0.69, "final-state_part_in_r²SCAN_eV": -1.11}], "in_r²SCAN": {"bader_charge_without_and_with_the_hole_e": [-0.88, -0.07], "species'_gain_of_bader_electrons_with_the_hole": 0.09, "correction_for_the_hole's_images_already_included_eV": 2.49}}, {"line": "O 1s", "atom": "O4", "which_is": "surface O bonded to H and Si, and to Si of the species", "atoms_like_it_with_itself": 1, "bond_lengths_ang": {"H": [1.02], "Si": [1.65], "species Si": [2.02]}, "hydrogen_bonds": ["donated to O, 1.51 Å from the H"], "height_over_the_clean_face's_outermost_heavy_atom_ang": -0.1, "binding_energy_eV": {"r²SCAN": 538.87, "HSE06": 538.85, "PBEsol": 538.81}, "shifts": [{"from": "the substrate's own line", "eV": {"r²SCAN": 0.66, "HSE06": 0.68, "PBEsol": 0.65}, "initial-state_part_in_r²SCAN_eV": 0.61, "final-state_part_in_r²SCAN_eV": 0.05}], "in_r²SCAN": {"bader_charge_without_and_with_the_hole_e": [-1.55, -0.93], "correction_for_the_hole's_images_already_included_eV": 2.37}}], "agreement_of_the_functionals": {"shifts_whose_sign_they_agree_on": 5, "shifts_whose_sign_they_disagree_on": 0, "their_mean_span": "0.08 eV, or 5% of the shifts' mean size"}, "clean_face's_top_atoms'_binding_energies_in_r²SCAN_eV": ["O bonded to H and Si, 0.0 Å deep: 537.80", "O bonded to H and Si, 0.4 Å deep: 538.92", "Si bonded to 4 O, 1.7 Å deep: 108.88", "O bonded to 2 Si, 2.8 Å deep: 538.15"], "structure": {"about": "In Å, with z along the outward normal. The atoms with lines are numbered, and the rest of the species and the slab's nearest atoms follow.", "cell_ang": [[12.048, 0.0, 0.0], [-0.184, 12.041, 0.0], [0.0, 0.0, 22.0]], "atoms": ["Si1 0.00 0.00 0.00", "F2 -0.10 -1.59 -0.35", "F3 1.52 0.26 -0.65", "O4 -0.78 0.40 -1.82", "H -0.55 1.36 -2.04", "Si -0.78 -0.61 -3.12", "H 2.63 -1.03 -1.41", "O 0.18 2.66 -2.33", "O -1.06 0.35 -4.41", "H 1.08 2.50 -1.98", "O -1.96 -1.68 -2.96", "O 0.56 -1.51 -3.18", "O 2.99 -1.63 -2.08", "H 3.65 2.42 -1.73", "O 2.89 2.91 -2.06", "Si 2.14 -1.76 -3.43"]}, "run_times": ["the ground state of a slab in VASP, in PBEsol and then r²SCAN and then HSE06, with its answer to a field (104 atoms): 1,019 s on 16 vCPUs (Intel Xeon).", "a core hole of a slab in VASP, in PBEsol and then r²SCAN and then HSE06, 4 runs (104 atoms): 362 to 672 s each on 16 vCPUs (AMD EPYC, Intel Xeon)."]}